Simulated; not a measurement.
{"formula": "Sc5CS4", "space_group": "I4/mmm", "property": "orbital make-up of the electronic states", "method": {"name": "r²SCAN, with Löwdin's projections of the states", "program": "our DFT code", "known_error": "In our tests on 61 crystals, our DFT code and VASP agreed within 0.05 eV on a centre and 1 point on a share nine times in ten, but another choice of orbitals often changes a share by 10 to 60% of itself, and typically moves a centre by 0.1 eV, or by 0.3 for an early metal's d and 0.7 for a metal's p."}, "notes": ["Our DFT code projects the states on free atoms' orbitals, made orthogonal by Löwdin's method, and our own script averages over energy, so counts and shares are approximate.", "A shell's centre is the mean energy of the middle 80% of its filled states, over all its element's atoms, and its marks are the means around their 10% and 90% points. Its count includes its share of the bonds, so a formally empty shell has one too.", "Energies are from the Fermi level, and states are counted down to −17 eV. A shell may have gaps between its marks, so its centre is a mean and needn't be a level. Weight in a distant band can pull a mark far out, and the centre too.", "Densities of states are of both spins, and are converged to about 5%, except beside narrow peaks and in dips. Those at the Fermi level are averaged over about 0.1 eV, so beside a steep edge they take in its tail.", "The rest of the states lies in shells that aren't named, such as most elements' outer s, or in no orbital, as between the atoms. Most metals' empty p shells aren't projected on, so their neighbours' counts and shares take in part of that weight.", "The d shell of Sc is wide enough to take in part of the neighbours' states, so its weight in the filled states and at the Fermi level can be too high."], "structure": {"cell": {"a": 3.613, "c": 25.867}, "sites": [["Sc", "2a", 0, 0, 0], ["Sc", "4e", 0, 0, 0.2028], ["Sc", "4e", 0, 0, 0.4158], ["C", "2b", 0, 0, 0.5], ["S", "4e", 0, 0, 0.0995], ["S", "4e", 0, 0, 0.3037]], "relaxed_in": "r²SCAN", "starting_structure": "a calculated one from the Alexandria database"}, "values": {"filled_shells": {"Sc 3d": {"electrons_per_atom": 1.9, "centre_eV": -3.54, "lower_mark_eV": null, "upper_mark_eV": -0.3}, "C 2p": {"electrons_per_atom": 3.5, "centre_eV": -2.29, "lower_mark_eV": -3.3, "upper_mark_eV": -1.5}, "S 3p": {"electrons_per_atom": 4.8, "centre_eV": -5.45, "lower_mark_eV": -6.8, "upper_mark_eV": -4.3}}, "states_at_the_fermi_level_per_eV_per_atom": 0.37, "mean_states_per_eV_per_atom_in_ranges_from_the_fermi_level": {"−1.5 to 0 eV": 0.22, "−0.3 to 0 eV": 0.35, "0 to 0.3 eV": 0.41, "0 to 1.5 eV": 0.63}, "shares_at_the_fermi_level_percent": {"Sc 3d": 86, "S 3p": 6, "C 2p": 2, "the rest": 7}, "states_at_the_fermi_level_per_eV_per_atom_of_its_element": {"Sc 3d": 0.63, "C 2p": 0.071, "S 3p": 0.055}}, "ground_state": {"method": "r²SCAN", "program": "our DFT code", "energy_above_hull_meV_per_atom": 76, "magnetic_order": "none"}, "notes_on_the_results": {"notes": ["Part of Sc 3d lies far down, among the s bands, which pull its lower mark down to −9.7 eV, so that isn't given as a value.", "Within 1.5 eV of the Fermi level the density of states, per eV and atom and averaged over about 0.1 eV, is highest (1.17) at the upper end of that range. Within 1.5 eV of the Fermi level it is lowest (0.11) at −1.20 eV.", "The remaining notes are on the crystal's structure and ground state.", "Another structure of this formula, one from OQMD in space group I4/m, lies 52 meV per atom below the crystal."]}, "run_times": {"this_property": ["Our DFT code, r²SCAN single point with density of states (10 atoms, 10×10×10 k-mesh, 18×18×18 k-mesh for the density of states): 40 s on 16 vCPUs (Intel Xeon)."]}}